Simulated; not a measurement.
{"formula": "Y4Ir2Au", "space_group": "R-3m", "property": "optical response and colour of a metal", "method": {"name": "r²SCAN", "program": "dft", "known_error": "In our tests on 21 metals, its reflectance near 633 nm missed the measured one by 4 percentage points in the median, but by 19 to 28 in copper, TiN and AuAl₂, and in an earlier test by 38 in VN."}, "notes": ["The spectrum is that of independent particles, without local fields or spin–orbit coupling. The free electrons' damping isn't calculated, but taken as 0.1 eV. The transitions between bands are smeared by 0.1 eV, and their lifetimes, which would smooth peaks and dips, are left out.", "A reflectance is a flat surface's at normal incidence, and the colour is that of its mirror reflection in daylight. They and ε are means over polarisations. The film is free-standing and has that mean ε, and the sunlight is AM1.5G. The sphere is far smaller than the wavelength, and a value for a range is a mean over photon energy.", "The lowest plasmon is taken as the first energy at which ε₁ rises through zero with an ε₂ under 2, or under 5 if that zero is sharp. The strongest peak of energy loss can lie far higher. Over 8 eV ε₁ often grazes zero, so the plasmon can be many eV wide, and another zero could have counted. Its energy hasn't been tested against measurement."], "values": {"unscreened_plasma_energy_of_free_electrons_eV": 4.25, "least_unscreened_plasma_energy_over_polarisations_eV": 4.02, "polarisation_of_plasmon_and_onset": "none, as they are those of the mean ε", "lowest_plasmon_eV": 11.69, "interband_onset_eV": null, "reflectance_percent": {"450 nm": 41, "550 nm": 49, "633 nm": 52, "650 nm": 51}, "permittivity_at_633_nm": {"ε1": -0.28, "ε2": 17}, "interband_ε2": {"0.5 eV": 38, "0.75 eV": 28, "1 eV": 24, "1.25 eV": 20, "1.5 eV": 19, "2 eV": 17, "3 eV": 9.0, "5 eV": 11}, "plasmonic_quality_−ε1/ε2_at_633_nm": 0.02, "colour_CIELAB": {"L*": 75, "a*": 2, "b*": 9, "C*": 9}, "sunlight_absorbed_by_an_opaque_piece_percent": 47, "daylight_through_a_10_nm_film_percent": 34, "width_of_hyperbolic_range_eV": 0.0, "absorption_of_a_small_sphere_in_water_um2_per_um3": {"400 to 700 nm": 21, "700 to 1350 nm": 7.3}, "mean_interband_ε2_from_800_to_2500_nm": 24}, "structure": {"cell": {"a": 4.878, "c": 23.718}, "sites": [["Y", "6c", 0, 0, 0.1283], ["Y", "6c", 0, 0, 0.3787], ["Ir", "6c", 0, 0, 0.2499], ["Au", "3a", 0, 0, 0]], "relaxed_in": "r²SCAN", "starting_structure": "a calculated one from the Alexandria database"}, "ground_state": {"method": "r²SCAN", "program": "dft", "energy_above_hull_meV_per_atom": 34, "magnetic_order": "none"}, "notes_on_the_results": {"notes": ["The free electrons' plasma energy is 4.25 eV (4.4 across c and 4.0 along c). The mean ε₁ first rises through zero at 1.75 eV, but with an ε₂ of 16 that is too damped to count as a plasmon. The lowest zero that is sharp, or has little loss, is the plasmon at 11.69 eV.", "Up to 8 eV, the mean ε₂ of the transitions between bands has a local peak of 11 at 5.1 eV. It is already over 1 at 0.3 eV, the lowest energy that is looked at, so no onset is given. A clear window, in which it stays under 1 just above the plasmon, is looked for only where the plasmon lies under 5 eV.", "At 633 nm, by axis, ε is 1.1 + 17i across c and −3.0 + 16i along c. Depending on the polarisation, it reflects 50% across c and 54% along c, a contrast of 4 points.", "The absorption of a small sphere of it in water has no strong, clear peak between 0.5 and 5 eV. The sphere's plasmon needs ε₁ near −3.5 and a small ε₂.", "From 2.40 eV to 2.88 eV, ε₁ is negative for one polarisation and positive for another, and that is the widest of several such stretches. But to count as hyperbolic it has to be larger in size than ε₂ in both, and no such range is 0.05 eV wide. Within that stretch it comes nearest at 2.50 eV, where ε is 1.1 + 10i across c and −1.0 + 10i along c."]}, "run_times": {"this_property": ["r²SCAN single point with independent-particle optics (7 atoms, 392 k-points, 126 bands, k·p interpolation between the k-points): 68 s on 4 vCPUs (AMD EPYC)."]}}